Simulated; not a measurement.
{"step": "Si–Si + H₂O → Si–OH + H–Si", "site": "a vacancy of O", "place": "0.7 Å into the amorphous SiO₂ from interface 1, the upper (001) face of Si₀.₇₅Ge₀.₂₅ under SiO₂", "stack": "HfO₂/SiO₂ on Si₀.₇₅Ge₀.₂₅(001)", "series": ["the reactions of one O vacancy (at O100, a vacancy of O) in a stack of HfO₂/SiO₂ on Si₀.₇₅Ge₀.₂₅(001), by the reagent", "the step Si–Si + H₂O → Si–OH + H–Si, at the O vacancy of amorphous SiO₂ in a stack of HfO₂/SiO₂ on Si₀.₇₅Ge₀.₂₅(001), by its depth at interface 1, the upper (001) face of Si₀.₇₅Ge₀.₂₅ under SiO₂", "Si–Si + H₂O → Si–OH + H–Si, at the vacancy that O100 leaves in a stack of HfO₂/SiO₂ on Si(001), and in stacks of the same bonding, by the channel's share of Ge"], "model": "The clean cell has 289 atoms and is 10.9 × 10.9 Å in the plane. It repeats 16 Å of Si₀.₇₅Ge₀.₂₅, 6 Å of amorphous SiO₂, 10 Å of amorphous HfO₂ and 6 Å of amorphous SiO₂, with no vacuum. The cell is a periodic stack of 16 Å of Si₀.₇₅Ge₀.₂₅(001), at Si's r²SCAN lattice in the plane, and 10 Å of amorphous HfO₂, of about 9.5 g/cm³, with 6 Å of amorphous SiO₂ between them on each side. The alloy is ordered, and its outermost plane on each face is all Si. The channel's two faces have 24 Si–O and 4 Si–H bonds, and 2 Si–Si between their own atoms. The film has just enough oxygen to close every shell. The learned potentials NEP89 and PET-MAD melted the film and cooled it over about 160 ps, with restraints that kept the faces' chosen bonds, the layers and a small dipole, and kept it from crystallising. It was chosen from several such quenches for a clean gap and a weak field in the channel, in r²SCAN, as HfO₂/SiO₂ on Si(001), whose elements were then changed. r²SCAN made and undid 12 defects in it, to let it settle, and relaxed its atoms and its period. A real interface has many local structures, and this is only one model.", "method": "Plane-wave PAW DFT in our DFT code, with waves that fade out about a cutoff of 510 eV and end at 561, the one k-point (¼, ¼, ¼) and 0.01 eV of Gaussian smearing. A model of springs sketched routes for this step, with its possible partners and the sides from which they meet. A learned potential followed those, and proposed 3 routes. The meta-GGA r²SCAN took a single point at each one's top, and relaxed the ends of each, with all atoms free in a fixed lattice. It ran a climbing-image nudged elastic band of five inner images on 1 of them. The screened hybrid HSE06 then relaxed that route's ends and band again. The values in the double range-separated hybrid HISS are single points on HSE06's structures. The values in r²SCAN+rVV10 and the GGA RPBE are single points on r²SCAN's structures. The periodic images of each stage's fitted dipole are removed by this study's own model of layered dielectrics. Every functional's start, top and end were solved with a search for lower electronic states. This is one step at one site of one model, and another mechanism can be lower. The energies have no vibrations, tunnelling or temperature.", "known_errors": "Against 10 measured activation energies of H₂'s reaction with dangling bonds and of the H's loss, with zero-point terms, HSE06 was 0.35 eV off on average (16% of their size). That missed our marks, but beat predicting no change between like cases. The others' mean misses were: HISS 0.36 eV (17%), r²SCAN 0.39 eV (18%). At the Si and Ge of a channel, its barriers counted from H₂ in the gas were on average 0.33 eV too low (21%), and its energies to free an H atom 0.48 eV too high (18%). Some of the measured barriers count from H₂ dissolved in the oxide, which could move that first error by 0.1 eV (6%) either way. Those are all in Si, SiGe, SiC or SiO₂, and no other material's, passivant's or step's energy was checked. In 162 cases drawn at random, a wider search from another seed found a top over 0.1 eV lower in r²SCAN for 11, by up to 1.05 eV (65% of its barrier). In 124 cases, VASP's r²SCAN barrier on the same structures differed by 0.01 eV on average (0.9%). A site alone was relaxed once from the clean stack's structure, with no search for lower forms. ", "conventions": "The reaction energy is the end's less the start's. Each is this route's own local minimum, with the reactants or the products side by side, and their lowest form can lie well under it. Atoms keep their numbers in the clean stack, but for added ones and the site's own H, which follow those, and z runs across the layers. Each near atom is given in one periodic image, so a bond may cross the cell's edge. An IAO charge is an atom's charge in our DFT code's intrinsic atomic orbitals.", "bonds_in_HSE06": {"broken": ["Si89–Si275", "O290–H292"], "formed": ["Si89–O290", "Si275–H292"]}, "barrier_eV": {"HSE06": 0.67, "HISS": 0.82, "r²SCAN": 0.69, "r²SCAN+rVV10": 0.68, "RPBE": 0.54}, "reverse_barrier_eV": {"HSE06": 2.14, "HISS": 2.42, "r²SCAN": 2.17, "r²SCAN+rVV10": 2.14, "RPBE": 1.92}, "reaction_energy_eV": {"HSE06": -1.47, "HISS": -1.59, "r²SCAN": -1.49, "r²SCAN+rVV10": -1.46, "RPBE": -1.38}, "eV over the neutral site alone and H₂O in the gas": {"start": {"HSE06": 0.04, "HISS": -0.02, "r²SCAN": -0.17, "r²SCAN+rVV10": -0.37, "RPBE": 0.45}, "top": {"HSE06": 0.71, "HISS": 0.8, "r²SCAN": 0.52, "r²SCAN+rVV10": 0.31, "RPBE": 1.0}, "end": {"HSE06": -1.43, "HISS": -1.61, "r²SCAN": -1.66, "r²SCAN+rVV10": -1.83, "RPBE": -0.93}}, "agreement_of_the_functionals": {"spread_of_the_barrier": "0.28 eV, or 42% of HSE06's barrier", "all_give_the_reaction_energy_one_sign": true}, "paths": {"HSE06": {"distance_along_it_angstrom": [0.0, 0.84, 1.65, 2.45, 3.31, 4.49, 5.47], "uncorrected_energy_eV": [0.0, 0.06, 0.18, 0.29, 0.67, -1.23, -1.47], "lengths_angstrom": {"Si89–Si275": [2.45, 2.45, 2.47, 2.57, 3.06, 3.57, 3.68], "Si89–O290": [2.98, 2.65, 2.15, 1.89, 1.78, 1.65, 1.65], "Si275–H292": [3.28, 3.1, 2.82, 2.59, 2.15, 1.44, 1.44], "O290–H292": [0.96, 0.96, 0.96, 0.97, 1.02, 1.87, 2.16]}}, "r²SCAN": {"distance_along_it_angstrom": [0.0, 0.73, 1.68, 2.5, 3.34, 4.36, 5.55], "uncorrected_energy_eV": [0.0, 0.04, 0.21, 0.32, 0.68, -1.06, -1.49], "lengths_angstrom": {"Si89–Si275": [2.45, 2.45, 2.47, 2.57, 3.03, 3.47, 3.68], "Si89–O290": [3.01, 2.77, 2.17, 1.89, 1.79, 1.65, 1.65], "Si275–H292": [3.3, 3.16, 2.83, 2.6, 2.15, 1.45, 1.44], "O290–H292": [0.97, 0.96, 0.97, 0.97, 1.03, 1.8, 2.16]}}}, "hydrogen's_vibrations_in_r²SCAN": {"moving_atoms_with_all_others_held": ["H292"], "harmonic_modes_per_cm": {"start": [409, 1177, 3627], "top": [522, 774, 2518], "end": [807, 830, 2459]}, "note": "The top's unstable mode needs atoms that are held here, so it isn't among these, and the top's zero-point term keeps a mode too many.", "zero_point_energy_to_add_eV": {"barrier": {"H": -0.087, "D": -0.061}, "reverse_barrier": {"H": -0.017, "D": -0.012}, "reaction_energy": {"H": -0.069, "D": -0.049}}}, "rates": {"about": "Estimates as (kT/h) exp(−barrier/kT), with any zero-point term above, and with no entropy or tunnelling. They are for atoms that already lie as at that end, so the supply of a reactant isn't in them. A barrier under 0.15 eV has none, nor has a path with no top between its ends, or an end that is held or that lies over a dip. The isotope ratio is from the harmonic partition functions of the modes above. An error of 0.1 eV is a factor of 18 at 125 °C, and of 6 at 400 °C.", "forward at 125 °C": {"log10_per_second": {"HSE06": 5.5, "HISS": 3.6, "r²SCAN": 5.3, "r²SCAN+rVV10": 5.4, "RPBE": 7.2}, "spread_in_decades": 3.6, "rate_over_that_with_D_for_every_moving_H": 2.1}, "forward at 400 °C": {"log10_per_second": {"HSE06": 8.8, "HISS": 7.7, "r²SCAN": 8.6, "r²SCAN+rVV10": 8.7, "RPBE": 9.8}, "spread_in_decades": 2.1, "rate_over_that_with_D_for_every_moving_H": 1.5}, "reverse at 125 °C": {"log10_per_second": {"HSE06": -14.0, "HISS": -17.5, "r²SCAN": -14.3, "r²SCAN+rVV10": -14.0, "RPBE": -11.2}, "spread_in_decades": 6.3, "rate_over_that_with_D_for_every_moving_H": 1.1}, "reverse at 400 °C": {"log10_per_second": {"HSE06": -2.7, "HISS": -4.8, "r²SCAN": -3.0, "r²SCAN+rVV10": -2.7, "RPBE": -1.1}, "spread_in_decades": 3.7, "rate_over_that_with_D_for_every_moving_H": 1.0}}, "electrons_in_HSE06": {"gap of Si₀.₇₅Ge₀.₂₅, eV": 0.91, "start": {"iao_charges": {"O290": -0.79, "H291": 0.39, "H292": 0.38, "Si275": 1.46, "Si89": 0.5}}, "top": {"iao_charges": {"O290": -0.68, "H291": 0.4, "H292": 0.33, "Si275": 1.1, "Si89": 0.89}, "localised orbitals over the valence edge of Si₀.₇₅Ge₀.₂₅": [{"eV": -0.7, "spin": "both", "filling": 1.0, "largest_shares": {"Si275": 0.14, "H292": 0.07, "Si83": 0.03, "Si89": 0.03}}]}, "end": {"iao_charges": {"O290": -0.84, "H291": 0.4, "H292": -0.21, "Si275": 1.61, "Si89": 1.04}}}, "ends_in_HSE06": {"start": [{"atom": "O290", "bonds_angstrom": {"H292": 0.962, "H291": 0.962}, "bond_angles_degrees": [105.7]}, {"atom": "H291", "bonds_angstrom": {"O290": 0.962}}, {"atom": "H292", "bonds_angstrom": {"O290": 0.962}}, {"atom": "Si275", "bonds_angstrom": {"O205": 1.629, "O214": 1.639, "O103": 1.659, "Si89": 2.446}, "bond_angles_degrees": [99.8, 105.5, 106.5, 107.0, 113.3, 123.4]}, {"atom": "Si89", "bonds_angstrom": {"O98": 1.655, "Si83": 2.341, "Si86": 2.444, "Si275": 2.446}, "bond_angles_degrees": [97.0, 97.2, 98.2, 101.4, 108.7, 150.7]}], "end": [{"atom": "O290", "bonds_angstrom": {"H291": 0.966, "Si89": 1.647}, "bond_angles_degrees": [113.6]}, {"atom": "H291", "bonds_angstrom": {"O290": 0.966}}, {"atom": "H292", "bonds_angstrom": {"Si275": 1.443}}, {"atom": "Si275", "bonds_angstrom": {"H292": 1.443, "O205": 1.622, "O214": 1.629, "O103": 1.64}, "bond_angles_degrees": [105.1, 105.4, 110.8, 111.2, 111.6, 112.5]}, {"atom": "Si89", "bonds_angstrom": {"O290": 1.647, "O98": 1.65, "Si86": 2.295, "Si83": 2.35}, "bond_angles_degrees": [101.7, 103.5, 107.1, 112.9, 114.6, 117.0]}]}, "near_atoms_in_HSE06_angstrom": {"start": {"H292": [-0.96, 0.46, 1.43], "O290": [-0.9, 0.28, 0.48], "H291": [-1.49, 0.9, 0.06], "Si275": [1.67, -1.02, 0.15], "Si89": [1.04, 0.33, -1.79], "O205": [0.68, -2.11, 0.84], "O98": [2.02, 1.62, -1.47], "O107": [-1.67, -2.5, -0.23], "O214": [2.29, -0.14, 1.38], "O156": [0.91, 1.65, 2.75], "Si175": [-0.7, -2.94, 0.99], "O105": [-2.33, 2.54, -0.58], "O262": [-1.41, 0.68, 3.31], "Si254": [2.41, 1.15, 2.35], "O103": [2.94, -1.87, -0.5], "Si86": [-0.66, 1.5, -3.11], "Si96": [-2.26, -2.77, -1.73], "Si83": [2.05, -1.0, -3.42], "O289": [-3.05, 1.99, 1.89], "O242": [-1.43, -2.69, 2.45], "O120": [3.07, 2.35, 1.53], "Si251": [-2.66, 3.17, 0.88], "Si189": [-0.13, 1.43, 3.94], "O237": [-1.3, 3.95, 1.32], "Si94": [-1.76, 3.23, -1.97], "Si138": [-3.01, 0.99, 3.14], "Si92": [3.7, -1.84, -1.99], "Si90": [3.04, 2.77, -2.02], "Ge87": [-3.45, -1.09, -3.0], "O201": [-3.87, -0.36, 2.85], "Ge74": [3.36, 0.4, -4.78], "Ge73": [0.56, 2.89, -4.69]}, "top, those over 0.1 Å from the start": {"H292": [0.0, 0.0, 0.0], "O290": [-0.53, 0.42, -0.76], "H291": [-1.19, 1.16, -0.61], "Si275": [1.78, -1.15, 0.35], "Si89": [0.77, 0.57, -1.97], "O205": [0.81, -2.32, 1.06], "O98": [1.81, 1.74, -1.48], "O107": [-1.53, -2.5, -0.18], "O214": [2.54, -0.4, 1.64], "O156": [1.01, 1.5, 2.74], "Si175": [-0.61, -3.06, 1.06], "O105": [-2.19, 2.45, -0.65], "O262": [-1.34, 0.6, 3.29], "Si254": [2.54, 1.01, 2.4], "O103": [3.02, -2.0, -0.39], "Si86": [-0.72, 1.73, -3.4], "Si83": [1.93, -0.98, -3.27], "O289": [-2.99, 1.84, 1.8], "O242": [-1.41, -2.81, 2.48], "O120": [3.1, 2.18, 1.45], "Si251": [-2.58, 3.05, 0.84], "Si189": [-0.06, 1.34, 3.91], "O237": [-1.22, 3.8, 1.32], "Si94": [-1.79, 3.3, -2.05], "Si138": [-2.93, 0.89, 3.11], "Si90": [2.94, 2.79, -2.04], "O201": [-3.8, -0.47, 2.83], "Ge74": [3.23, 0.41, -4.72], "Ge73": [0.56, 3.08, -4.85]}, "end, those over 0.1 Å from the start": {"H292": [1.53, -0.29, -0.3], "O290": [-0.46, 0.16, -0.98], "H291": [-1.18, 0.78, -0.8], "Si275": [2.04, -1.33, 0.57], "Si89": [0.58, 0.67, -2.14], "O205": [0.84, -2.32, 1.05], "O98": [1.7, 1.74, -1.58], "O107": [-1.52, -2.56, -0.18], "O214": [2.68, -0.54, 1.85], "O156": [1.07, 1.4, 2.78], "Si175": [-0.59, -3.08, 1.05], "O105": [-2.23, 2.47, -0.69], "O262": [-1.32, 0.58, 3.3], "Si254": [2.61, 0.96, 2.47], "O103": [3.17, -2.13, -0.31], "Si86": [-0.83, 1.84, -3.53], "Si83": [1.88, -0.96, -3.22], "O289": [-2.96, 1.82, 1.79], "O242": [-1.36, -2.83, 2.48], "O120": [3.11, 2.06, 1.41], "Si251": [-2.56, 3.02, 0.81], "Si189": [-0.03, 1.3, 3.92], "O237": [-1.21, 3.78, 1.3], "Si94": [-1.83, 3.33, -2.05], "Si138": [-2.91, 0.88, 3.1], "Si92": [3.66, -1.82, -1.88], "Si90": [2.88, 2.77, -2.07], "Ge87": [-3.47, -1.0, -2.93], "O201": [-3.78, -0.48, 2.83], "Ge74": [3.19, 0.38, -4.71], "Ge73": [0.54, 3.14, -4.92]}}, "run_times": ["r²SCAN relaxation in our DFT code (289 atoms): 197 s on 16 vCPUs (AMD EPYC).", "r²SCAN single point with a search for lower states in our DFT code, 5 runs (288 to 291 atoms): 219 to 889 s each on 32 vCPUs (AMD EPYC, Intel Xeon).", "sketches of the reaction's routes from a model of springs: 5 s on 2 vCPUs (AMD EPYC).", "searches for saddles and their ends with a learned potential, and not DFT (291 atoms): 110 s on one shared H100.", "r²SCAN single point in our DFT code, 3 runs (291 atoms): 133 to 290 s each on 16 vCPUs (Intel Xeon).", "r²SCAN relaxation of a reaction's end in our DFT code, 7 runs (288 to 291 atoms): 191 to 1,003 s each on 16 vCPUs (AMD EPYC, AMD EPYC 9755, Intel Xeon).", "r²SCAN elastic band in our DFT code (291 atoms): 1,714 s on 32 vCPUs (Intel Xeon).", "HSE06 relaxation in our DFT code (289 atoms): 642 s on 32 vCPUs (AMD EPYC).", "HSE06 single point with a search for lower states in our DFT code (289 atoms): 87 s on one H200.", "HSE06 relaxation of a reaction's end in our DFT code, 3 runs (288 to 291 atoms): 559 to 1,288 s each on 32 vCPUs (AMD EPYC, Intel Xeon).", "HSE06 elastic band in our DFT code (291 atoms): 213 s on one H100.", "HSE06 single point with a search for lower states in our DFT code, 4 runs (288 to 291 atoms): 79 to 92 s each on one H100.", "HISS single point with a search for lower states in our DFT code, 5 runs (288 to 291 atoms): 98 to 117 s each on one H100.", "RPBE single point with a search for lower states in our DFT code, 5 runs (288 to 291 atoms): 91 to 716 s each on 32 vCPUs (AMD EPYC, Intel Xeon).", "r²SCAN+rVV10 single point with a search for lower states in our DFT code, 5 runs (288 to 291 atoms): 119 to 1,308 s each on 32 vCPUs (AMD EPYC, AMD EPYC 9755, Intel Xeon).", "r²SCAN displacements of hydrogen in our DFT code, 3 runs (291 atoms): 431 to 470 s each on 16 vCPUs (AMD EPYC, Intel Xeon)."]}